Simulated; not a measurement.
{"formula": "ScNi2Zn3", "space_group": "P6/mmm", "property": "Bader charges", "method": {"name": "r²SCAN, with Bader's analysis of the density", "program": "our DFT code", "known_error": "In our tests on over 100 crystals, our DFT code's and VASP's mean charges of an element differed by 0.01 e in the median, and by about 0.3 e at most, in perchlorates, where our DFT code's match a calculation with all the electrons."}, "notes": ["A Bader charge is not an oxidation state: in a salt it's usually smaller, and in an alloy it also counts how the atoms share the space.", "Our own script averages the atoms' charges, and gives any maximum of the density on a bond between two like atoms of a non-metal or metalloid to those atoms.", "Electrons between the atoms, as in an electride, count as an atom's unless the density has a maximum there."], "caution": "The crystal's structure or ground state is in some doubt; see the notes after the results.", "values": {"mean_charges_e": {"Sc": 1.61, "Ni": -0.61, "Zn": -0.13}, "mean_basin_volumes_Å3": {"Sc": 11.9, "Ni": 14.7, "Zn": 14.5}}, "structure": {"cell": {"a": 4.925, "c": 4.034}, "sites": [["Sc", "1a", 0, 0, 0], ["Ni", "2c", "1/3", "2/3", 0], ["Zn", "3g", 0.5, 0, 0.5]], "relaxed_in": "r²SCAN", "starting_structure": "a calculated one from the Alexandria database"}, "ground_state": {"method": "r²SCAN", "program": "our DFT code", "energy_above_hull_meV_per_atom": 18, "magnetic_order": "none"}, "notes_on_the_results": {"notes": ["The remaining notes are on the crystal's structure and ground state.", "The crystal lies 18 meV per atom above another structure of this formula, one from our own calculations in space group Imm2."]}, "run_times": {"this_property": ["Our DFT code, r²SCAN single point with Bader charges (6 atoms, 1,200 k-points): 16 s on 4 vCPUs (AMD EPYC)."]}}